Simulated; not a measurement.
{"formula": "In6Ga3Sn", "space_group": "R32", "property": "Bader charges", "method": {"name": "r²SCAN, with Bader's analysis of the density", "program": "our DFT code", "known_error": "In our tests on over 100 crystals, our DFT code's and VASP's mean charges of an element differed by 0.01 e in the median, and by about 0.3 e at most, in perchlorates, where our DFT code's match a calculation with all the electrons."}, "notes": ["A Bader charge is not an oxidation state: in a salt it's usually smaller, and in an alloy it also counts how the atoms share the space.", "Our own script averages the atoms' charges, and gives any maximum of the density on a bond between two like atoms of a non-metal or metalloid to those atoms.", "Electrons between the atoms, as in an electride, count as an atom's unless the density has a maximum there.", "The values leave out spin–orbit coupling.", "The remaining notes are on the crystal's structure and ground state.", "r²SCAN puts grey tin, the reference for Sn, about 0.1 eV per atom too far below white tin, the metal (against the real difference in Mehl et al., arXiv:2010.07168). So a metal's formation energy can be about 0.1 eV too high for each Sn atom, as our fit to measured intermetallics also finds, with a wide scatter. That changes its energy above the hull only where elemental Sn is a competing phase."], "caution": "The crystal's structure or ground state is in some doubt; see the notes after the results.", "values": {"mean_charges_e": {"In": 0.16, "Ga": -0.23, "Sn": -0.27}, "mean_basin_volumes_Å3": {"In": 25.9, "Ga": 21.6, "Sn": 28.9}}, "structure": {"cell": {"a": 8.245, "c": 12.692}, "sites": [["In", "9d", 0.656, 0, 0], ["In", "9e", 0.3665, 0, 0.5], ["Ga", "3a", 0, 0, 0], ["Ga", "6c", 0, 0, 0.2546], ["Sn", "3b", 0, 0, 0.5]], "relaxed_in": "r²SCAN", "starting_structure": "a calculated one from the Alexandria database"}, "ground_state": {"method": "r²SCAN", "program": "our DFT code", "energy_above_hull_meV_per_atom": 83, "magnetic_order": "none"}, "repeats": [{"of": "Bader's analysis", "report": ["The program critic2 divided VASP's r²SCAN density of our DFT code's structure among the atoms by Bader's method.", "Bader charges, in e, as each element's mean: In +0.16, Ga −0.23 and Sn −0.27."]}], "notes_on_the_results": {"notes": ["The remaining notes are on the crystal's structure and ground state.", "The crystal's relaxation moved far from the starting structure."]}, "run_times": {"this_property": ["Our DFT code, r²SCAN single point with Bader charges (10 atoms, 500 k-points): 45 s on 4 vCPUs (AMD EPYC)."]}}